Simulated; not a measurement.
{"formula": "DyZrSb", "space_group": "I4/mmm", "property": "magnetic ground state among collinear orders", "method": {"name": "r²SCAN+rVV10", "program": "our DFT code", "known_error": "On metals with no moment on V to Ni or in an f shell in our tests, it told rightly whether a magnet has a net moment or is an antiferromagnet in 4 of 7, gave moments to 7 of 18 that have no magnetic order, and made weak magnets' moments several times too large. Its competing phases and elements may have used one too. Put on one zero, their energies agreed within 0.13 meV per atom in nine of ten, but about one magnetic run in fifty ended in another state."}, "notes": ["The moments are spins alone, and a site's is that within a sphere whose radius is about 0.4 of its atom's shortest bond.", "Dy is calculated as trivalent, with its 4f electrons held in the core, so their moment and levels are left out. Its PAW file is pslibrary's, regenerated with an added f projector that was set by agreement with VASP.", "The runs with spin–orbit coupling and without it were VASP's, in r²SCAN, since our DFT code can't add it with our PAW files that hold 4f electrons in the core."], "caution": "Some of these results are doubtful; see the notes after them.", "values": {"magnetic_order_without_4f_moments": "antiferromagnetic", "kind_of_order_is_decided_in_this_method": false, "net_moment_without_4f_moments_μB_per_formula_unit": 0.0, "site_moments_without_4f_moments_μB": {"Zr": [0.2, -0.2, 0.0]}, "list_of_orders": [{"order": "the ground state's order (spins opposed in all of the other Zr–Zr pairs at 4.25 Å)", "energy_meV_per_magnetic_atom": -2.0}, {"order": "parallel spins (0.1 μB on Zr)", "energy_meV_per_magnetic_atom": 0}]}, "structure": {"cell": {"a": 4.248, "c": 16.565}, "sites": [["Dy", "4e", 0, 0, 0.1769], ["Zr", "4c", 0, 0.5, 0], ["Sb", "4e", 0, 0, 0.3668]], "relaxed_in": "r²SCAN+rVV10", "starting_structure": "a calculated one from the Materials Project"}, "measured": ["The measured magnetic order is ferromagnetic, at 2 K, by neutron diffraction (Morozkin et al., Journal of Alloys and Compounds, 2004). The calculation holds the 4f electrons of Dy in the core, and so leaves out their moments.", "A real order can be non-collinear, or repeat over a longer distance than any of the few arrangements that are calculated."], "ground_state": {"method": "r²SCAN+rVV10", "program": "our DFT code", "energy_above_hull_meV_per_atom": 0}, "notes_on_the_results": {"notes": ["By their coarse meshes of k-points, the list's energies can be several meV off.", "The magnetic order is undecided, since the lowest states are too close to rank with confidence. The values are for one of them. Spins are opposed in half of the Zr–Zr pairs at 4.25 Å and in all at 6.01 Å. The spins form alternating (101) layers, 4.1 Å apart. DFT often gives a metal weak moments, outside its 4f shells, that the real one lacks, so this one's may not be real.", "This is the lowest state found from eight collinear starts. The list's distances and energies, per magnetic atom, are from rougher runs with fewer k-points, on the structure relaxed from parallel spins. With the full k-points, and relaxed only where that promised a gain, this state lies 2.9 meV per magnetic atom below parallel spins. Relaxing this order promised next to no gain, so its structure is the one to which the parallel start relaxed. The atoms that count as magnetic here are half of the Zr.", "Its bands and formation energy have no values with spin–orbit coupling, since the run with it ended with other moments than the run without, which may or may not be the coupling's doing.", "The sizes of their spin moments in μB with the coupling, and in brackets without it, are: Zr 0.03 (0.00 to 0.20)."]}}